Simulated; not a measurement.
{"material": "amorphous Si₁O₁.₄₅N₀.₃₆ on Si", "family": "amorphous insulators on silicon, germanium and other cubic channels", "design": {"channel": "Si", "host": "Si", "guest": null, "share": 0.3, "nitrogen": 0.2}, "what": "one periodic stack of amorphous Si₁O₁.₄₅N₀.₃₆ and Si(001), with two interfaces", "formula": "N20O80Si135", "method": "A stack is periodic, with two abrupt interfaces on Si(001), and has no native oxide, interlayer, hydrogen or fixed charge. The insulator has just enough extra anions to take the electrons of the faces' cut bonds. The insulator was melted and quenched between the faces by the learned potential PET-MAD, with every mass set to 25 u, under restraints that keep the channel whole, its back bonds free of anions, the anions apart and the film unpolarised. Then r²SCAN relaxed it for up to about eight steps at one k-point, with the channel's inner planes held, and lined up the two sides by the potentials at their atoms. The insulator's edges are medians over 6 cells of the glass alone, which PET-MAD quenched and r²SCAN relaxed. They are from PBE0 with 1/ε∞ of exact exchange, in one snapshot of PET-MAD's zero-point and 300 K vibrations. The channel's edges are HSE06's at r²SCAN's lattice, with the valence edge raised as spin–orbit coupling raises r²SCAN's. The code is our DFT code, but for the channel's lattice and spin–orbit shift and the glass's ε∞, which are VASP's.", "check_against_measurements": {"summary": "This method failed its check, against internal photoemission from one group on 12 channels and photoemission from seven groups on silicon. Between channels, a change in the insulator's conduction edge over the channel's valence edge was 0.68 eV off (root mean square), where 0.5 was allowed and predicting no change gives 0.70. A change of insulator was 0.69 eV off for electrons, against 0.64, and 0.87 for holes, against 0.92. Without silica, both were about twice as far off as predicting no change. Against internal photoemission, the conduction edges of insulators other than silica lay 0.5 eV too low on silicon, on average, and 0.5 eV too high on germanium. Barriers for holes were 0.7 eV too high on average, and Al₂O₃'s and HfO₂'s on silicon 0.9 to 2.3 eV too high. Nine of the alloy channels weren't compared, SiGe among them. The channel's gap, which the barrier for electrons subtracts, is unchecked, as are the density, the permittivity and the bonds.", "properties": {}}, "caveats": ["The potential feels no long-range field, and it sets where the ions near the interface end up, and so the interface's dipole. Melting eight pairs again in r²SCAN moved their mean barriers by up to 0.7 eV, and the standard errors leave that out.", "A stack has a gap if r²SCAN gives it over 0.3 eV at its one k-point. The others are averaged in, and the mean is unsound if they are the majority.", "By our own rule, a cell is partly crystallised if its cations' strongest Bragg peak is over half a perfect crystal's. Glassy ones have 0.15 to 0.4 of it, and some lie between.", "The hybrid's gaps of these glasses can miss those of real films by about 2 eV either way. Silica's is 9.9 eV against a measured 8.9 (Afanas'ev and Stesmans, 2000)."], "against_photoemission": "This very pair wasn't compared. In the check's SiO₂ on Si, the insulator's conduction edge over the channel's valence edge is 0.11 eV below the median of 3 series of measurements (whose values span 0.2 eV), and the barrier for holes is 1.13 eV above the median of 5 series of measurements (whose values span 0.5 eV). Nitrogen moves the valence edge, and this design may miss by another amount.", "this_stack": {"electron_barrier_ev": null, "hole_barrier_ev": null, "r2scan_gap_at_one_k_point_ev": 0.108}, "mean_of_all_stacks": {"electron_barrier_ev": null, "hole_barrier_ev": null, "percent_with_a_gap": 30.0}, "partly_crystallised": false, "strongest_bragg_peak_of_the_cations": 0.243, "mean_atom_of_the_channel_faces": {"bonds_to_insulator_anions": 1.875, "bonds_to_insulator_cations": 0.0, "bonds_along_the_face": 0.0, "share_with_under_four_bonds": 0.125}, "largest_force_left_ev_angstrom": 0.114, "quench_ps": 13.8, "structure_from_learned_potential": {"lattice_angstrom": [[10.88, 0.0, 0.0], [0.0, 10.88, 0.0], [0.0, 0.0, 32.145]], "sites_fractional": [["Si", 0.9874, 0.0107, 0.4183], ["Si", 0.2001, 0.2134, 0.4219], ["Si", 0.0247, 0.5229, 0.4176], ["Si", 0.2129, 0.7492, 0.4222], ["Si", 0.5133, 0.0269, 0.4264], ["Si", 0.7446, 0.2278, 0.4205], ["Si", 0.5318, 0.5004, 0.4246], ["Si", 0.7148, 0.7027, 0.4312], ["Si", 0.1221, 0.3704, 0.3795], ["Si", 0.3635, 0.1204, 0.3833], ["Si", 0.108, 0.8757, 0.3772], ["Si", 0.38, 0.6306, 0.3884], ["Si", 0.6327, 0.3728, 0.3784], ["Si", 0.8597, 0.1152, 0.374], ["Si", 0.6186, 0.866, 0.3864], ["Si", 0.8675, 0.627, 0.3833], ["Si", 0.9939, 0.2479, 0.3374], ["Si", 0.2465, 0.9962, 0.3384], ["Si", 0.9905, 0.7453, 0.3373], ["Si", 0.2566, 0.5011, 0.3413], ["Si", 0.4954, 0.2468, 0.34], ["Si", 0.7379, 0.9842, 0.3371], ["Si", 0.4947, 0.7505, 0.3406], ["Si", 0.7531, 0.5009, 0.338], ["Si", 0.125, 0.125, 0.2961], ["Si", 0.375, 0.375, 0.2961], ["Si", 0.125, 0.625, 0.2961], ["Si", 0.375, 0.875, 0.2961], ["Si", 0.625, 0.125, 0.2961], ["Si", 0.875, 0.375, 0.2961], ["Si", 0.625, 0.625, 0.2961], ["Si", 0.875, 0.875, 0.2961], ["Si", 0.0, 0.0, 0.2538], ["Si", 0.25, 0.25, 0.2538], ["Si", 0.0, 0.5, 0.2538], ["Si", 0.25, 0.75, 0.2538], ["Si", 0.5, 0.0, 0.2538], ["Si", 0.75, 0.25, 0.2538], ["Si", 0.5, 0.5, 0.2538], ["Si", 0.75, 0.75, 0.2538], ["Si", 0.125, 0.375, 0.2115], ["Si", 0.375, 0.125, 0.2115], ["Si", 0.125, 0.875, 0.2115], ["Si", 0.375, 0.625, 0.2115], ["Si", 0.625, 0.375, 0.2115], ["Si", 0.875, 0.125, 0.2115], ["Si", 0.625, 0.875, 0.2115], ["Si", 0.875, 0.625, 0.2115], ["Si", 0.0, 0.25, 0.1692], ["Si", 0.25, 0.0, 0.1692], ["Si", 0.0, 0.75, 0.1692], ["Si", 0.25, 0.5, 0.1692], ["Si", 0.5, 0.25, 0.1692], ["Si", 0.75, 0.0, 0.1692], ["Si", 0.5, 0.75, 0.1692], ["Si", 0.75, 0.5, 0.1692], ["Si", 0.125, 0.125, 0.1269], ["Si", 0.375, 0.375, 0.1269], ["Si", 0.125, 0.625, 0.1269], ["Si", 0.375, 0.875, 0.1269], ["Si", 0.625, 0.125, 0.1269], ["Si", 0.875, 0.375, 0.1269], ["Si", 0.625, 0.625, 0.1269], ["Si", 0.875, 0.875, 0.1269], ["Si", 0.0029, 0.9996, 0.0835], ["Si", 0.2602, 0.2447, 0.0828], ["Si", 0.0132, 0.4895, 0.0873], ["Si", 0.2495, 0.7517, 0.0827], ["Si", 0.5012, 0.0043, 0.0833], ["Si", 0.7515, 0.251, 0.0842], ["Si", 0.4967, 0.5047, 0.0812], ["Si", 0.7453, 0.7553, 0.0855], ["Si", 0.1454, 0.3778, 0.0419], ["Si", 0.3816, 0.1242, 0.0354], ["Si", 0.1338, 0.8833, 0.0382], ["Si", 0.3795, 0.642, 0.0367], ["Si", 0.6313, 0.3801, 0.0401], ["Si", 0.8878, 0.1341, 0.0422], ["Si", 0.6333, 0.8901, 0.0408], ["Si", 0.8808, 0.618, 0.053], ["Si", 0.0023, 0.2757, 0.0011], ["Si", 0.2783, 0.9805, 0.9903], ["Si", 0.9713, 0.7635, 0.0132], ["Si", 0.2519, 0.5113, 0.9958], ["Si", 0.5426, 0.2297, 0.9967], ["Si", 0.7541, 0.0298, 0.998], ["Si", 0.4905, 0.7957, 0.9957], ["Si", 0.7909, 0.4869, 0.0059], ["Si", 0.5223, 0.279, 0.4763], ["N", 0.7697, 0.3271, 0.9259], ["O", 0.7937, 0.1199, 0.6554], ["Si", 0.6428, 0.829, 0.6624], ["O", 0.2285, 0.2502, 0.4702], ["O", 0.6369, 0.207, 0.7811], ["O", 0.0306, 0.3938, 0.5462], ["O", 0.4578, 0.3944, 0.4531], ["N", 0.8338, 0.4858, 0.5292], ["O", 0.8614, 0.85, 0.5335], ["Si", 0.2881, 0.9284, 0.8224], ["O", 0.4323, 0.591, 0.7424], ["Si", 0.4022, 0.7533, 0.6249], ["Si", 0.1965, 0.8979, 0.5106], ["Si", 0.4909, 0.0419, 0.6926], ["O", 0.3619, 0.442, 0.9683], ["Si", 0.5394, 0.2493, 0.7471], ["N", 0.2267, 0.066, 0.801], ["O", 0.9137, 0.2085, 0.8776], ["O", 0.8883, 0.9634, 0.8814], ["Si", 0.7841, 0.1973, 0.7833], ["O", 0.1732, 0.3784, 0.6148], ["O", 0.0365, 0.8604, 0.9272], ["O", 0.9465, 0.2631, 0.6835], ["O", 0.9169, 0.9598, 0.46], ["O", 0.9124, 0.0065, 0.5926], ["N", 0.4208, 0.445, 0.8838], ["N", 0.2307, 0.8789, 0.8668], ["O", 0.0699, 0.9507, 0.53], ["O", 0.9459, 0.9871, 0.6941], ["O", 0.4286, 0.9798, 0.8075], ["O", 0.1827, 0.4309, 0.8971], ["O", 0.6643, 0.0401, 0.5971], ["O", 0.1271, 0.627, 0.4299], ["Si", 0.3625, 0.0747, 0.7735], ["Si", 0.8842, 0.8893, 0.9273], ["N", 0.6455, 0.3274, 0.5036], ["O", 0.0719, 0.704, 0.8024], ["N", 0.0898, 0.6574, 0.8853], ["O", 0.27, 0.0283, 0.5086], ["O", 0.8111, 0.094, 0.8181], ["O", 0.7729, 0.8772, 0.6429], ["O", 0.4218, 0.6648, 0.5832], ["O", 0.9932, 0.4737, 0.7518], ["O", 0.5535, 0.8016, 0.5248], ["O", 0.8269, 0.1392, 0.7396], ["Si", 0.0353, 0.5777, 0.7195], ["N", 0.8636, 0.7974, 0.9791], ["O", 0.9442, 0.4572, 0.9146], ["O", 0.0349, 0.7928, 0.5895], ["Si", 0.7903, 0.0118, 0.6219], ["Si", 0.0944, 0.5926, 0.8346], ["N", 0.0643, 0.2616, 0.7987], ["Si", 0.2366, 0.6306, 0.528], ["N", 0.382, 0.8809, 0.974], ["O", 0.408, 0.2154, 0.7674], ["O", 0.5529, 0.3921, 0.736], ["Si", 0.1789, 0.3746, 0.5655], ["Si", 0.1705, 0.1936, 0.8269], ["N", 0.0408, 0.2452, 0.9485], ["Si", 0.1704, 0.1698, 0.9253], ["O", 0.0873, 0.6118, 0.5147], ["Si", 0.5262, 0.9881, 0.6052], ["Si", 0.5554, 0.9522, 0.5169], ["O", 0.6026, 0.3069, 0.8631], ["N", 0.1822, 0.6467, 0.7288], ["N", 0.7008, 0.0294, 0.5071], ["Si", 0.8091, 0.9158, 0.4917], ["O", 0.8293, 0.2363, 0.5496], ["Si", 0.1406, 0.768, 0.6241], ["Si", 0.2809, 0.4306, 0.857], ["O", 0.5906, 0.9282, 0.6963], ["O", 0.978, 0.4662, 0.4624], ["O", 0.484, 0.9668, 0.472], ["O", 0.5555, 0.1712, 0.7043], ["O", 0.2811, 0.2979, 0.836], ["Si", 0.9243, 0.2955, 0.9172], ["O", 0.5288, 0.2799, 0.9411], ["Si", 0.5564, 0.5222, 0.7601], ["Si", 0.3945, 0.3586, 0.9283], ["O", 0.8282, 0.0087, 0.9542], ["O", 0.374, 0.635, 0.5052], ["O", 0.748, 0.7979, 0.4685], ["Si", 0.8271, 0.0888, 0.8673], ["Si", 0.172, 0.4936, 0.6475], ["O", 0.8839, 0.3871, 0.614], ["O", 0.2269, 0.2433, 0.5499], ["Si", 0.6849, 0.4868, 0.5051], ["O", 0.3788, 0.0187, 0.7252], ["O", 0.279, 0.8195, 0.7858], ["Si", 0.9147, 0.4003, 0.6657], ["N", 0.9163, 0.6948, 0.713], ["Si", 0.6507, 0.2451, 0.9059], ["O", 0.1373, 0.5578, 0.9635], ["Si", 0.9701, 0.9, 0.5634], ["Si", 0.9758, 0.3861, 0.7946], ["Si", 0.3251, 0.6057, 0.7076], ["O", 0.8325, 0.3354, 0.7901], ["N", 0.9925, 0.4824, 0.8342], ["N", 0.0389, 0.4942, 0.6731], ["O", 0.2516, 0.4915, 0.5479], ["Si", 0.4892, 0.6705, 0.5376], ["O", 0.8021, 0.4813, 0.6856], ["O", 0.5466, 0.5005, 0.8108], ["Si", 0.9824, 0.5059, 0.5101], ["O", 0.2753, 0.8327, 0.6177], ["Si", 0.7424, 0.7213, 0.9551], ["O", 0.2091, 0.8368, 0.4644], ["O", 0.6784, 0.5228, 0.8815], ["O", 0.2892, 0.4857, 0.6785], ["O", 0.4309, 0.2033, 0.5056], ["Si", 0.9897, 0.8451, 0.7047], ["N", 0.5344, 0.8382, 0.6229], ["O", 0.387, 0.694, 0.671], ["O", 0.8992, 0.3863, 0.9951], ["N", 0.8312, 0.2175, 0.4625], ["O", 0.4757, 0.0009, 0.5571], ["O", 0.6475, 0.1306, 0.9833], ["O", 0.0733, 0.8662, 0.7452], ["Si", 0.754, 0.1974, 0.5065], ["O", 0.2405, 0.5452, 0.8283], ["O", 0.2317, 0.7782, 0.5394], ["O", 0.3012, 0.2446, 0.9279], ["O", 0.5973, 0.7444, 0.9629], ["N", 0.6542, 0.5648, 0.4554], ["Si", 0.8784, 0.3693, 0.565], ["O", 0.1442, 0.1479, 0.8767], ["O", 0.6772, 0.6938, 0.6784], ["O", 0.7848, 0.7793, 0.9106], ["Si", 0.7773, 0.4808, 0.9166], ["O", 0.0815, 0.8131, 0.6664], ["O", 0.5921, 0.5619, 0.5358], ["Si", 0.8858, 0.1269, 0.695], ["Si", 0.1267, 0.8086, 0.8918], ["O", 0.1744, 0.6215, 0.62], ["Si", 0.774, 0.6168, 0.7078], ["O", 0.6861, 0.5898, 0.7486], ["O", 0.1962, 0.0516, 0.9547], ["Si", 0.0882, 0.5313, 0.9162], ["O", 0.4531, 0.0577, 0.6427], ["O", 0.0976, 0.1068, 0.4293], ["O", 0.6946, 0.1111, 0.8923], ["Si", 0.5622, 0.4501, 0.8578], ["Si", 0.1581, 0.7612, 0.7663], ["O", 0.5802, 0.1722, 0.4403], ["Si", 0.2847, 0.1754, 0.5095], ["N", 0.7623, 0.5653, 0.9596]]}, "structure_after_r2scan": {"lattice_angstrom": [[10.88, 0.0, 0.0], [0.0, 10.88, 0.0], [0.0, 0.0, 32.145]], "sites_fractional": [["Si", 0.9896, 0.0091, 0.4189], ["Si", 0.2004, 0.2096, 0.4226], ["Si", 0.0256, 0.5227, 0.4189], ["Si", 0.2139, 0.7468, 0.4229], ["Si", 0.5064, 0.0271, 0.4286], ["Si", 0.7693, 0.2405, 0.4171], ["Si", 0.5274, 0.4991, 0.4259], ["Si", 0.7126, 0.7034, 0.4315], ["Si", 0.1247, 0.3705, 0.3808], ["Si", 0.3602, 0.1157, 0.3832], ["Si", 0.1083, 0.8726, 0.3778], ["Si", 0.3809, 0.6317, 0.389], ["Si", 0.6292, 0.3716, 0.3796], ["Si", 0.8707, 0.1161, 0.3722], ["Si", 0.6174, 0.8687, 0.3872], ["Si", 0.867, 0.6255, 0.3842], ["Si", 1.0, 0.2513, 0.3365], ["Si", 0.2438, 0.994, 0.3379], ["Si", 0.9895, 0.7439, 0.3376], ["Si", 0.2569, 0.5019, 0.3415], ["Si", 0.4946, 0.2434, 0.3402], ["Si", 0.7393, 0.9862, 0.3378], ["Si", 0.4956, 0.7512, 0.3407], ["Si", 0.7513, 0.4995, 0.3384], ["Si", 0.125, 0.125, 0.2961], ["Si", 0.375, 0.375, 0.2961], ["Si", 0.125, 0.625, 0.2961], ["Si", 0.375, 0.875, 0.2961], ["Si", 0.625, 0.125, 0.2961], ["Si", 0.875, 0.375, 0.2961], ["Si", 0.625, 0.625, 0.2961], ["Si", 0.875, 0.875, 0.2961], ["Si", 0.0, 0.0, 0.2538], ["Si", 0.25, 0.25, 0.2538], ["Si", 0.0, 0.5, 0.2538], ["Si", 0.25, 0.75, 0.2538], ["Si", 0.5, 0.0, 0.2538], ["Si", 0.75, 0.25, 0.2538], ["Si", 0.5, 0.5, 0.2538], ["Si", 0.75, 0.75, 0.2538], ["Si", 0.125, 0.375, 0.2115], ["Si", 0.375, 0.125, 0.2115], ["Si", 0.125, 0.875, 0.2115], ["Si", 0.375, 0.625, 0.2115], ["Si", 0.625, 0.375, 0.2115], ["Si", 0.875, 0.125, 0.2115], ["Si", 0.625, 0.875, 0.2115], ["Si", 0.875, 0.625, 0.2115], ["Si", 0.0, 0.25, 0.1692], ["Si", 0.25, 0.0, 0.1692], ["Si", 0.0, 0.75, 0.1692], ["Si", 0.25, 0.5, 0.1692], ["Si", 0.5, 0.25, 0.1692], ["Si", 0.75, 0.0, 0.1692], ["Si", 0.5, 0.75, 0.1692], ["Si", 0.75, 0.5, 0.1692], ["Si", 0.125, 0.125, 0.1269], ["Si", 0.375, 0.375, 0.1269], ["Si", 0.125, 0.625, 0.1269], ["Si", 0.375, 0.875, 0.1269], ["Si", 0.625, 0.125, 0.1269], ["Si", 0.875, 0.375, 0.1269], ["Si", 0.625, 0.625, 0.1269], ["Si", 0.875, 0.875, 0.1269], ["Si", 0.0019, 0.9988, 0.0839], ["Si", 0.2588, 0.2456, 0.0833], ["Si", 0.012, 0.4894, 0.0874], ["Si", 0.2483, 0.7512, 0.0829], ["Si", 0.5, 0.0052, 0.0835], ["Si", 0.7501, 0.2509, 0.0843], ["Si", 0.4944, 0.5042, 0.0815], ["Si", 0.7445, 0.7562, 0.086], ["Si", 0.141, 0.375, 0.042], ["Si", 0.3766, 0.1239, 0.036], ["Si", 0.1301, 0.8816, 0.0387], ["Si", 0.3759, 0.639, 0.0369], ["Si", 0.6264, 0.3788, 0.0402], ["Si", 0.8841, 0.1306, 0.0428], ["Si", 0.6306, 0.8874, 0.0417], ["Si", 0.8758, 0.6155, 0.0537], ["Si", 0.9961, 0.2726, 0.0018], ["Si", 0.2724, 0.9796, 0.9919], ["Si", 0.9647, 0.7622, 0.0143], ["Si", 0.2464, 0.5081, 0.9961], ["Si", 0.5375, 0.2268, 0.9973], ["Si", 0.7489, 0.0271, 0.9994], ["Si", 0.4862, 0.7926, 0.9976], ["Si", 0.786, 0.4843, 0.0067], ["Si", 0.5144, 0.2781, 0.4779], ["N", 0.7613, 0.3245, 0.9269], ["O", 0.7897, 0.113, 0.6552], ["Si", 0.6404, 0.8253, 0.6626], ["O", 0.2337, 0.2488, 0.4704], ["O", 0.6286, 0.2028, 0.7826], ["O", 0.025, 0.392, 0.547], ["O", 0.453, 0.398, 0.4558], ["N", 0.8295, 0.4843, 0.5297], ["O", 0.86, 0.8504, 0.5334], ["Si", 0.2821, 0.9239, 0.8235], ["O", 0.4267, 0.588, 0.743], ["Si", 0.3985, 0.7487, 0.6256], ["Si", 0.1971, 0.897, 0.5109], ["Si", 0.4894, 0.0385, 0.6933], ["O", 0.3557, 0.4376, 0.9691], ["Si", 0.5321, 0.245, 0.7482], ["N", 0.2209, 0.0598, 0.802], ["O", 0.9035, 0.2056, 0.8778], ["O", 0.8782, 0.9609, 0.8819], ["Si", 0.7764, 0.194, 0.7834], ["O", 0.1671, 0.3752, 0.6155], ["O", 0.0273, 0.857, 0.9272], ["O", 0.9395, 0.2585, 0.6841], ["O", 0.915, 0.9556, 0.4592], ["O", 0.9126, 0.0032, 0.5931], ["N", 0.41, 0.4398, 0.8841], ["N", 0.2276, 0.8757, 0.8689], ["O", 0.0698, 0.9491, 0.53], ["O", 0.9386, 0.9822, 0.6959], ["O", 0.4229, 0.9739, 0.8086], ["O", 0.1748, 0.4251, 0.8986], ["O", 0.6627, 0.0322, 0.5968], ["O", 0.1277, 0.626, 0.4329], ["Si", 0.3568, 0.0688, 0.7744], ["Si", 0.8755, 0.8865, 0.9273], ["N", 0.6438, 0.3253, 0.5025], ["O", 0.0627, 0.7001, 0.803], ["N", 0.0829, 0.6539, 0.8862], ["O", 0.2703, 0.0278, 0.5097], ["O", 0.8029, 0.0888, 0.8179], ["O", 0.771, 0.8706, 0.6424], ["O", 0.4184, 0.6605, 0.5839], ["O", 0.9875, 0.4708, 0.7541], ["O", 0.5515, 0.7971, 0.5263], ["O", 0.8141, 0.1367, 0.7391], ["Si", 0.0295, 0.5719, 0.7212], ["N", 0.8554, 0.7935, 0.9804], ["O", 0.9374, 0.4536, 0.9166], ["O", 0.0328, 0.79, 0.5893], ["Si", 0.7889, 0.0055, 0.6216], ["Si", 0.0789, 0.5868, 0.835], ["N", 0.052, 0.2538, 0.7988], ["Si", 0.2324, 0.6284, 0.5285], ["N", 0.3772, 0.8795, 0.9774], ["O", 0.4006, 0.2103, 0.7683], ["O", 0.5454, 0.3881, 0.7376], ["Si", 0.173, 0.3722, 0.5662], ["Si", 0.1587, 0.1876, 0.8263], ["N", 0.0313, 0.2395, 0.9493], ["Si", 0.1613, 0.1638, 0.9256], ["O", 0.0816, 0.6112, 0.5165], ["Si", 0.524, 0.9831, 0.6055], ["Si", 0.5528, 0.9476, 0.5175], ["O", 0.5946, 0.3054, 0.8634], ["N", 0.177, 0.6412, 0.7299], ["N", 0.6972, 0.027, 0.5068], ["Si", 0.8066, 0.9149, 0.4914], ["O", 0.8244, 0.2347, 0.5493], ["Si", 0.1362, 0.7642, 0.6245], ["Si", 0.2688, 0.4242, 0.8571], ["O", 0.5917, 0.9268, 0.6963], ["O", 0.977, 0.4646, 0.4634], ["O", 0.4792, 0.9591, 0.4731], ["O", 0.5511, 0.1688, 0.7053], ["O", 0.271, 0.2905, 0.8373], ["Si", 0.9161, 0.292, 0.9173], ["O", 0.5208, 0.2754, 0.9418], ["Si", 0.5501, 0.5192, 0.7608], ["Si", 0.3838, 0.3539, 0.9284], ["O", 0.8204, 0.0044, 0.9553], ["O", 0.3701, 0.6315, 0.5059], ["O", 0.7468, 0.7935, 0.4699], ["Si", 0.8175, 0.0858, 0.867], ["Si", 0.1661, 0.4894, 0.6486], ["O", 0.8788, 0.3834, 0.6145], ["O", 0.2152, 0.2394, 0.5505], ["Si", 0.6807, 0.4845, 0.5048], ["O", 0.3785, 0.0128, 0.7262], ["O", 0.272, 0.8122, 0.788], ["Si", 0.909, 0.3961, 0.6664], ["N", 0.9112, 0.6903, 0.7144], ["Si", 0.6427, 0.243, 0.9056], ["O", 0.1315, 0.5545, 0.9643], ["Si", 0.9695, 0.8978, 0.563], ["Si", 0.9681, 0.3803, 0.7972], ["Si", 0.3195, 0.6014, 0.7082], ["O", 0.8233, 0.3317, 0.791], ["N", 0.9757, 0.4795, 0.8369], ["N", 0.0336, 0.4882, 0.6746], ["O", 0.2461, 0.4888, 0.5485], ["Si", 0.4854, 0.6663, 0.5381], ["O", 0.7971, 0.4775, 0.6866], ["O", 0.538, 0.4998, 0.8116], ["Si", 0.9779, 0.505, 0.5111], ["O", 0.2713, 0.8281, 0.6187], ["Si", 0.735, 0.7166, 0.9558], ["O", 0.2105, 0.8365, 0.4646], ["O", 0.6668, 0.52, 0.8831], ["O", 0.2837, 0.481, 0.6794], ["O", 0.4273, 0.2117, 0.5118], ["Si", 0.9849, 0.8401, 0.7054], ["N", 0.5304, 0.8337, 0.6238], ["O", 0.3824, 0.689, 0.6716], ["O", 0.8929, 0.3827, 0.997], ["N", 0.829, 0.2083, 0.4623], ["O", 0.4726, 0.9964, 0.5578], ["O", 0.6412, 0.1267, 0.9849], ["O", 0.0702, 0.8611, 0.7456], ["Si", 0.7483, 0.1954, 0.5059], ["O", 0.2257, 0.5378, 0.8287], ["O", 0.2303, 0.7766, 0.5397], ["O", 0.2915, 0.2396, 0.9303], ["O", 0.5905, 0.7397, 0.9645], ["N", 0.6501, 0.5656, 0.4555], ["Si", 0.8721, 0.367, 0.5653], ["O", 0.1349, 0.1421, 0.8773], ["O", 0.6727, 0.691, 0.6797], ["O", 0.7769, 0.7756, 0.9116], ["Si", 0.7698, 0.478, 0.9169], ["O", 0.075, 0.8095, 0.6665], ["O", 0.5876, 0.5571, 0.5361], ["Si", 0.8788, 0.1222, 0.6955], ["Si", 0.1194, 0.8051, 0.8919], ["O", 0.1682, 0.6174, 0.6212], ["Si", 0.7689, 0.6128, 0.7089], ["O", 0.6802, 0.5857, 0.7495], ["O", 0.1885, 0.0473, 0.9561], ["Si", 0.0811, 0.5278, 0.9165], ["O", 0.453, 0.0541, 0.6432], ["O", 0.0977, 0.1044, 0.4329], ["O", 0.6858, 0.1082, 0.8928], ["Si", 0.5518, 0.4483, 0.8583], ["Si", 0.1522, 0.7555, 0.7675], ["O", 0.5544, 0.1691, 0.4438], ["Si", 0.2833, 0.1752, 0.511], ["N", 0.7562, 0.5613, 0.9604]]}, "definitions": "The barrier for holes is the channel's valence edge less the insulator's, and that for electrons is the insulator's conduction edge less the channel's. By our own rule, the glass's valence edge passes over one filled level for every 20 anions, which in oxides usually puts it 0.2 to 0.7 eV under the highest, and with nitrogen can put it further. Its conduction edge passes over up to as many empty levels that are spread over fewer than ten atoms.", "notes_on_the_results": {"why_null": "Most of this design's stacks have no gap, so charge can cross their interfaces and pin the line-up. The mean barriers are left null, as are those of each stack with no gap."}, "run_times": ["r²SCAN and HSE06 on the channel's crystal in our DFT code (8 atoms): 26 s on 16 vCPUs (Intel Xeon).", "melt, quench and vibrations of the glass with PET-MAD, 6 runs (121 atoms): 1,526 to 1,768 s each on 4 vCPUs (Intel Xeon).", "r²SCAN relaxation of the glass in our DFT code, 6 runs (121 atoms): 119 to 493 s each on 16 vCPUs (AMD EPYC, Intel Xeon).", "levels of the glass in our DFT code, once with HSE06 and twice with dielectric-dependent PBE0, 6 runs (121 atoms): 172 to 542 s each on 16 vCPUs (AMD EPYC, Intel Xeon).", "melt and quench of the insulator on the channel with PET-MAD, 10 runs (235 atoms): 713 to 1,430 s each on 16 vCPUs (AMD EPYC, Intel Xeon).", "r²SCAN relaxation of the stack in our DFT code, 10 runs (235 atoms): 119 to 239 s each on 16 vCPUs (AMD EPYC, Intel Xeon)."]}